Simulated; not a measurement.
{"formula": "CaSn3Te4", "space_group": "I4/mmm", "property": "band gap", "method": {"name": "HSE06, without phonons or spin–orbit coupling, but for the values that name the coupling", "program": "dft"}, "notes": ["The change that spin–orbit coupling makes to the gap is from HSE06 made self-consistent with it.", "The gap with the coupling is the one to compare with measurement.", "In our tests on 16 gaps under 4 eV, HSE06 with the coupling was 0.2 eV narrower than measured on average, and it can be 1 eV narrower in an ionic crystal.", "Coordinates of k are in the reciprocal axes of the conventional cell."], "caution": "Some of these results are doubtful; see the notes after them.", "values": {"band_gap_eV": 0.4, "gap_type": "direct", "valence_top_at": "zone-boundary point k = (0.5, 0.5, 0)", "conduction_bottom_at": "zone-boundary point k = (0.5, 0.5, 0)", "least_direct_gap_eV": 0.4, "band_gap_with_spin_orbit_eV": 0.13, "least_direct_gap_with_spin_orbit_eV": 0.13}, "structure": {"cell": {"a": 6.34, "c": 12.72}, "sites": [["Ca", "2a", 0, 0, 0], ["Sn", "2b", 0, 0, 0.5], ["Sn", "4d", 0, 0.5, 0.25], ["Te", "4c", 0, 0.5, 0], ["Te", "4e", 0, 0, 0.2502]], "relaxed_in": "r²SCAN+rVV10", "starting_structure": "a calculated one from the Open Quantum Materials Database"}, "ground_state": {"method": "r²SCAN+rVV10", "program": "dft", "energy_above_hull_meV_per_atom": 14, "band_gap_eV": 0.26, "band_gap_with_spin_orbit_eV": 0.0, "magnetic_order": "none"}, "notes_on_the_results": {"notes": ["In so narrow a gap the coupling may have inverted the bands, which this calculation doesn't check.", "The remaining notes are on the crystal's structure and ground state.", "The crystal's relaxation began in space group Cmcm with 16 atoms in the primitive cell, and ended within 0.03 Å of the higher symmetry of space group I4/mmm."], "on_the_method": {"known_error": "In our tests on 27 semiconductors to which it gave under 1 eV, HSE06 missed the measured gap by 0.2 eV on average."}}, "run_times": {"this_property": ["HSE06 single point with band energies, 8 runs (8 atoms): from 24 s (45 k-points, bands at 3 k-points) to 33 s (75 k-points, bands at 4 k-points) on 16 vCPUs (AMD EPYC), summing to 3.7 min.", "HSE06+SOC single point with band energies, 4 runs (8 atoms, 45 k-points): from 99 s (bands at 4 k-points) to 1.9 min (bands at 2 k-points) on 32 vCPUs (AMD EPYC), summing to 7.0 min.", "Together these used 4.7 vCPU-hours."]}}